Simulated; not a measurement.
{"material": "amorphous C₇₂Si₂₈ at 2.006 g/cm³", "family": "covalent amorphous films", "design": {"base": "C", "second": "Si", "second_percent": 28, "third": null, "third_percent": 0, "fourth": null, "fourth_percent": 0, "packing": 71}, "nominal_atomic_percent": {"C": 72.0, "Si": 28.0}, "method": "One cell of this glass, which learned potentials quenched from the melt and DFT then relaxed. One cell's values scatter about the glass's. Springs hindered gas molecules from forming while it was hot, and where there is Si they also hinder any O from bonding to C or H. The density is an input. So fast a quench leaves far more dangling bonds than a real film has, and the composition may really crystallise or unmix. VASP then calculated the cells in r²SCAN+rVV10 at one k-point, without spin. A cell counts as relaxed if no force is over 0.15 eV/Å. A learned potential proposes how the ions follow a strain or a field, and directions in which it slides are pinned. That can leave one cell's modulus a fifth too high. The moduli are Voigt's averages, an upper bound. Neighbours are counted within 0.4 Å of the sum of their covalent radii but not across four-membered rings, and their means are over the atoms other than hydrogen. The mean bond length averages each kind of bond's median, and leaves out bonds to hydrogen. The formation energy is from the elements' crystals and molecules, whose runs had their own cutoff and k-meshes, with no correction. The electrons' responses are plain r²SCAN's. The spectrum is of independent electrons on a finer mesh, with the empty bands raised by HSE06's shift. The index is at 633 nm, from ε∞ in a finite field, with that spectrum's dispersion. A defect's absorption can pull a cell's index below √ε∞.", "check_against_measurements": {"summary": "Against measurements on deposited films, at their measured densities, this method's mean error, and its root-mean-square error in a change, were: Young's modulus 15% high and 31% (9 cases, and 4 with no value); index 31% high and 76% (10 cases, and 7 with no value); dielectric constant κ 4% low and 23% (13 cases, and 1 with no value). Over amorphous materials of all sorts, they were 1% high and 2% for 50 bond lengths, and 1% high and 13% for 53 coordination numbers. The index did no better than predicting no change. No formation energy or thermal conductivity was compared.", "properties": {"Young's modulus": {"bar": "missed, with an error in a change of 31%, against a bar of 22% and 143% for predicting no change", "least_change_taken_as_resolved": "37%"}, "dielectric constant κ": {"bar": "missed, with an error in a change of 23%, against a bar of 15% and 40% for predicting no change", "least_change_taken_as_resolved": "27%"}, "mean bond length": {"bar": "missed, with an error in a change of 2.7% among films, against a bar of 2% and 22% for predicting no change", "least_change_taken_as_resolved": "4%"}, "mean coordination number": {"bar": "missed, with an error in a change of 13% (15% among films), against a bar of 10% and 69% for predicting no change", "least_change_taken_as_resolved": "17%"}}, "failed": {"refractive index": "an error in a change of 76%, against a bar of 3.5% and 18% for predicting no change"}}, "atoms_in_the_cell": {"C": 72, "Si": 28}, "density_g_per_cm3": 2.006, "youngs_modulus_gpa": 145.382, "mean_coordination": 3.22, "mean_bond_length_angstrom": 1.731, "formation_energy_ev_per_atom": 0.501, "pressure_gpa": -2.73, "bulk_modulus_gpa": 89.53, "shear_modulus_gpa": 59.129, "hse06_gap_between_levels_at_gamma_ev": 0.325, "failures": ["It gave no response to a field. Its gap in r²SCAN is under 0.25 eV, which is too narrow for a finite field."], "structure_from_the_learned_potential": {"cubic_cell_side_angstrom": 11.098, "positions_angstrom": {"C": [[4.728, 0.912, 1.329], [4.401, 4.781, 1.834], [6.515, 4.109, 2.211], [6.774, 8.733, 2.744], [10.108, 7.26, 7.539], [3.577, 8.651, 0.052], [0.275, 9.487, 7.474], [0.882, 5.904, 3.348], [9.29, 4.105, 10.387], [1.81, 5.347, 4.084], [0.318, 1.348, 2.308], [4.152, 9.841, 0.533], [9.31, 6.43, 6.768], [11.061, 6.775, 8.569], [5.083, 0.566, 7.504], [2.547, 4.482, 4.747], [5.209, 2.307, 1.192], [0.955, 7.706, 8.899], [5.198, 5.947, 2.227], [7.378, 2.962, 0.305], [5.867, 1.454, 10.076], [2.975, 6.249, 0.53], [8.205, 2.426, 6.641], [6.405, 5.442, 2.759], [11.054, 5.55, 9.318], [10.132, 10.743, 6.038], [1.485, 1.683, 1.573], [3.19, 4.995, 1.164], [2.356, 9.597, 8.975], [6.676, 1.762, 8.951], [9.117, 5.02, 4.204], [1.932, 6.348, 10.661], [4.821, 0.162, 6.089], [9.219, 4.336, 5.483], [3.965, 0.228, 0.162], [1.042, 5.278, 10.289], [5.534, 8.516, 2.117], [4.249, 0.259, 8.639], [9.875, 1.935, 4.869], [9.135, 2.842, 5.575], [3.786, 7.399, 0.807], [2.304, 9.548, 3.455], [5.408, 11.045, 2.055], [2.258, 3.927, 0.952], [4.976, 9.747, 1.62], [7.891, 7.777, 2.674], [10.211, 8.675, 7.149], [1.886, 7.512, 9.917], [5.211, 3.575, 1.898], [9.716, 0.49, 4.986], [1.372, 4.001, 10.866], [7.815, 2.629, 9.047], [9.345, 4.209, 7.955], [10.654, 0.218, 2.106], [6.182, 2.214, 0.183], [2.919, 10.736, 8.372], [1.498, 9.075, 2.556], [9.377, 4.98, 6.726], [9.414, 9.485, 6.341], [2.17, 2.877, 1.896], [6.313, 1.274, 7.683], [7.626, 3.767, 1.433], [8.227, 3.176, 10.275], [2.728, 8.635, 10.046], [8.464, 3.083, 7.888], [3.075, 10.095, 4.359], [0.246, 10.736, 6.823], [9.905, 4.613, 9.216], [4.702, 0.642, 9.947], [4.838, 7.285, 1.779], [7.185, 1.49, 6.552], [1.179, 8.986, 8.374]], "Si": [[10.461, 4.718, 3.004], [1.835, 0.571, 7.043], [7.593, 9.297, 6.312], [5.428, 5.167, 9.55], [7.749, 6.182, 3.755], [1.639, 2.807, 7.631], [6.385, 8.686, 8.354], [2.014, 0.625, 0.131], [0.462, 7.535, 2.636], [1.444, 2.497, 9.862], [9.324, 10.831, 3.298], [0.037, 2.579, 3.651], [4.34, 9.524, 5.554], [6.92, 10.638, 3.112], [3.205, 0.741, 5.126], [2.982, 4.272, 6.544], [0.544, 10.076, 1.143], [9.135, 4.825, 1.03], [7.742, 7.006, 5.923], [6.296, 6.336, 7.632], [8.275, 7.077, 0.831], [9.544, 8.554, 3.045], [6.593, 0.156, 5.362], [6.559, 7.16, 10.106], [10.379, 8.15, 0.717], [2.367, 2.812, 3.834], [4.404, 8.048, 7.327], [3.892, 5.899, 7.91]]}}, "structure_relaxed_by_dft": {"cubic_cell_side_angstrom": 11.098, "positions_angstrom": {"C": [[4.692, 0.929, 1.292], [4.364, 4.794, 1.846], [6.502, 4.122, 2.173], [6.743, 8.756, 2.75], [10.099, 7.257, 7.535], [3.564, 8.662, 0.041], [0.292, 9.472, 7.423], [0.795, 5.893, 3.415], [9.296, 4.112, 10.383], [1.716, 5.345, 4.172], [0.393, 1.331, 2.358], [4.135, 9.852, 0.519], [9.256, 6.421, 6.793], [11.063, 6.77, 8.54], [5.097, 0.584, 7.491], [2.483, 4.494, 4.828], [5.21, 2.32, 1.168], [0.975, 7.699, 8.86], [5.163, 5.955, 2.238], [7.39, 2.965, 0.294], [5.909, 1.413, 10.087], [2.954, 6.268, 0.53], [8.242, 2.408, 6.639], [6.375, 5.445, 2.761], [11.063, 5.545, 9.305], [10.169, 10.713, 5.971], [1.558, 1.652, 1.611], [3.162, 5.014, 1.175], [2.37, 9.606, 8.951], [6.731, 1.709, 8.961], [9.022, 4.956, 4.179], [1.93, 6.348, 10.646], [4.84, 0.174, 6.065], [9.193, 4.33, 5.475], [3.951, 0.232, 0.123], [1.036, 5.276, 10.284], [5.488, 8.531, 2.134], [4.252, 0.286, 8.621], [9.97, 1.933, 4.893], [9.198, 2.825, 5.588], [3.761, 7.415, 0.806], [2.33, 9.549, 3.449], [5.381, 11.082, 2.04], [2.26, 3.934, 0.94], [4.939, 9.766, 1.623], [7.858, 7.785, 2.677], [10.234, 8.651, 7.096], [1.898, 7.508, 9.889], [5.202, 3.584, 1.871], [9.766, 0.49, 4.951], [1.378, 3.992, 10.879], [7.873, 2.576, 9.053], [9.356, 4.201, 7.954], [10.705, 0.213, 2.138], [6.218, 2.191, 0.182], [2.918, 10.768, 8.358], [1.478, 9.078, 2.584], [9.35, 4.986, 6.725], [9.449, 9.451, 6.246], [2.202, 2.878, 1.909], [6.34, 1.26, 7.684], [7.63, 3.782, 1.42], [8.254, 3.156, 10.278], [2.734, 8.64, 10.017], [8.498, 3.059, 7.894], [3.144, 10.078, 4.327], [0.268, 10.726, 6.793], [9.912, 4.609, 9.208], [4.715, 0.639, 9.93], [4.81, 7.3, 1.786], [7.216, 1.485, 6.545], [1.205, 8.976, 8.332]], "Si": [[10.408, 4.669, 3.023], [1.842, 0.575, 7.017], [7.612, 9.301, 6.292], [5.434, 5.165, 9.56], [7.692, 6.191, 3.772], [1.549, 2.776, 7.713], [6.418, 8.762, 8.413], [1.981, 0.613, 0.11], [0.432, 7.535, 2.688], [1.24, 2.432, 9.909], [9.296, 10.857, 3.239], [0.1, 2.59, 3.664], [4.454, 9.501, 5.493], [6.903, 10.685, 3.085], [3.24, 0.724, 5.135], [2.936, 4.268, 6.641], [0.548, 10.029, 1.171], [9.139, 4.849, 1.027], [7.682, 7.015, 5.934], [6.276, 6.407, 7.68], [8.311, 7.118, 0.84], [9.526, 8.554, 3.113], [6.612, 0.164, 5.349], [6.533, 7.203, 10.136], [10.467, 8.063, 0.69], [2.439, 2.858, 3.83], [4.415, 8.121, 7.383], [3.859, 5.961, 7.951]]}}, "run_times": ["melt and quenches on learned NEPs in LAMMPS, and an anneal on PET-MAD-S 1.6, 6 runs (100 atoms): 3,841 to 4,597 s each on 4 vCPUs (AMD EPYC).", "r²SCAN+rVV10 relaxation in VASP, 4 runs (100 atoms): 391 to 1,831 s each on 16 vCPUs (AMD EPYC, Intel Xeon).", "a step, with no result, 4 runs: 64 to 111 s each on 16 vCPUs (AMD EPYC).", "r²SCAN+rVV10 elastic constants in VASP, 4 runs (100 atoms): 758 to 1,757 s each on 16 vCPUs (AMD EPYC).", "HSE06 levels in VASP, 4 runs (100 atoms): 110 to 920 s each on 16 vCPUs (AMD EPYC).", "r²SCAN optical spectrum in VASP, 4 runs (100 atoms): 379 to 829 s each on 16 vCPUs (AMD EPYC, Intel Xeon)."]}